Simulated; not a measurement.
{"formula": "VFeNi2", "space_group": "P4/mmm", "property": "electric field gradients and quadrupole couplings", "method": {"name": "r²SCAN", "program": "our DFT code", "known_error": "In our tests on 74 crystals, none a known magnet or with a U, 83 quadrupole couplings lay typically 10% from the measured ones, but small ones can be far off, and in four salts with nearly degenerate d orbitals Fe's Mössbauer splittings were mostly 1.6 to 3 times too large."}, "notes": ["The gradients are for atoms at rest. Vzz is the tensor's principal value of largest size. A coupling is the size of eQVzz/h, for the isotope's tabulated quadrupole moment Q (Stone, IAEA, INDC(NDS)-0833, 2021).", "The gradient at Ni is less sure than the known error says. In our repeats of gradients over 0.3 × 10²¹ V/m² that passed our other checks, our DFT code's and VASP's sizes differed by over a quarter at 17 of 48 sites of Ni and 12 of 44 of Ir, against 4% of all others.", "The gradients are those of the magnetic state, whose order, uneven filling of the orbitals or slight distortion can give a site a gradient or an asymmetry that the structure's symmetry forbids. Where it makes a site's atoms differ, the largest is given. An NQR line leaves out the hyperfine field of that order, which would split it.", "The remaining notes are on the crystal's structure and ground state.", "r²SCAN puts the magnetic metals Cr, Fe and Co too low in energy beside many of their compounds, so one that has been made can seem unstable, most of all where that element is among its competing phases.", "r²SCAN can give a metal moments that are too large, or that the real one lacks, and can choose the wrong order."], "caution": "Some of these results are doubtful; see the notes after them.", "structure": {"cell": {"a": 3.521, "c": 3.659}, "sites": [["V", "1a", 0, 0, 0], ["Fe", "1c", 0.5, 0.5, 0], ["Ni", "2e", 0, 0.5, 0.5]], "relaxed_in": "r²SCAN", "starting_structure": "a calculated one from the Alexandria database"}, "values": {"sites": {"V": {"Vzz_1e21_V_per_m2": -0.47, "asymmetry": 0.0, "Vzz_axis": "along c", "isotope": "51V", "quadrupole_coupling_size_MHz": 0.595, "highest_NQR_line_MHz": 0.127}, "Fe": {"Vzz_1e21_V_per_m2": 0.95, "asymmetry": 0.0}, "Ni": {"Vzz_1e21_V_per_m2": -1.32, "asymmetry": 0.32, "isotope": "61Ni", "quadrupole_coupling_size_MHz": 5.19, "highest_NQR_line_MHz": 2.64}}}, "ground_state": {"method": "r²SCAN", "program": "our DFT code", "energy_above_hull_meV_per_atom": 38, "magnetic_order": "ferrimagnetic"}, "notes_on_the_results": {"notes": ["By Löwdin's projections, V's d orbitals hold 3.97 electrons, and dxy + dx²−y² − (dxz + dyz)/2 − dz² is +0.01, with z along the axis of Vzz. These counts move charge from anions to cations, so they compare only between sites with like neighbours, and to about 0.03 electron. A positive imbalance makes Vzz more positive, but uneven p orbitals, which aren't counted, often outweigh it.", "At Fe and Ni, a coarser mesh of k-points may change the gradient by up to a quarter, or by 0.04 × 10²¹ V/m² where it is small."]}, "run_times": {"this_property": ["Our DFT code, r²SCAN single point with electric field gradients, 2 runs (4 atoms, spin-polarised): 45 s (8,664 k-points) and 98 s (21,504 k-points) on 16 vCPUs (AMD EPYC).", "Our DFT code, r²SCAN single point (4 atoms, 4,608 k-points, spin-polarised): 92 s on 4 vCPUs (AMD EPYC).", "Together these used 44 vCPU-minutes."]}}